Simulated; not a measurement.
{"material": "Pt(001) on LaInO₃(100) (orthorhombic perovskite structure)", "family": "metal films on oxides and halides", "design": {"metal": "Pt(001)", "substrate": "LaInO3(100)"}, "interface": "Pt(001) on LaInO₃(100) (orthorhombic perovskite structure)", "metal_structure": "fcc", "model": "A clean film on a clean face, at 0 K. It is strained to a common cell with at least six of its atoms to a layer, and never to a smaller one or a multiple of that, even where the two lattices match, so it usually meets the face at many different sites. The work of adhesion is the work to part them, or twice the metal's surface energy if that is less. The contact angle follows from it by the Young–Dupré equation.", "method": "r²SCAN+rVV10 with PAW at 450 eV, in the DFT code. The learned potential PET-MAD searched for the face's reconstruction and the film's placing, and DFT relaxed the lowest that it found, with the ceramic's lower half held and the film's outer layers rigid. There is no dipole correction. Each material's crystal and surface energy, and an insulator's band edges, were calculated once beforehand, and aren't among this design's timed runs.", "check_against_measurements": {"summary": "The work of adhesion was compared with published wetting, mostly read at second hand (Harding 1970, Ogino 1973, Li 1992, Gladkikh 2015, and others). Nearly all is of liquid drops, whose works were divided by 0.78, the median ratio of the liquids' measured tensions to the calculated surface energies. On 46 pairs, changes were 0.73 J/m² off, against 0.84 for predicting none, but changes of substrate alone were no better than predicting none, and Fe, Co and Ni on silica came out about 1 J/m² too low. So the least change is supported only for a change of metal. A single contact angle, fitted to all pairs, does better, at 0.60. Pairs that reacted in the laboratory were left out, though some are allowed here, such as Ti on MgO. The angle was not scored, and the height and the barrier are unchecked. Three pairs that were found later, on Y₂O₃ and BaTiO₃, were missed by 0.4 to 0.6 J/m², and leave those figures nearly as they are. Only 16 of the listed crystals were compared, so the rest are unchecked, as are films of Sb, Bi and compounds.", "properties": {"work of adhesion": {"bar": "missed, with an error in a change of 0.73 J/m² where at most 0.45 was allowed, and 73% of signs right where 80% were needed", "least_change_taken_as_resolved": "0.8 J/m²"}}, "failed": {"a work of adhesion's change between two substrates": "an error in a change of 0.68 J/m², against a bar of 0.45 and 0.60 for predicting no change"}}, "work_of_adhesion_J_per_m2": 1.85, "work_to_part_J_per_m2": 1.85, "work_to_part_before_sides_relax_J_per_m2": 2.42, "work_to_part_by_PET_MAD_J_per_m2": 1.33, "given_back_as_sides_relax_J_per_m2": {"film": 0.12, "ceramic": 0.45}, "contact_angle_degrees": 105, "metal_surface_energy_J_per_m2": 2.5, "ceramic_surface_energy_mean_of_both_faces_J_per_m2": 1.37, "first_layer_above_highest_ceramic_atom_angstrom": 1.88, "first_layer_to_nearest_ceramic_atom": {"Pt–O": {"least_angstrom": 2.05, "mean_angstrom": 2.68, "film_atoms": 6, "film_atoms_near_the_least": 3, "near_means_within_angstrom": 0.35}, "Pt–La": {"least_angstrom": 3.16, "mean_angstrom": 3.4, "film_atoms": 6, "film_atoms_near_the_least": 3, "near_means_within_angstrom": 0.35}, "Pt–In": {"least_angstrom": 2.78, "mean_angstrom": 3.27, "film_atoms": 6, "film_atoms_near_the_least": 2, "near_means_within_angstrom": 0.35}}, "in_the_top_angstrom_of_a_cell_of_the_bare_face": "3 O, 1 La and 2 In", "area_angstrom2": 47.0, "film_principal_strains": [0.0299, -0.013], "angle_as_laid_between_film_shortest_in_plane_bond_and_face_shortest_repeat_degrees": 0.0, "k_mesh": [5, 3, 1], "electron_barrier_with_HSE06_edges_eV": 2.02, "ceramic_HSE06_gap_on_its_mesh_eV": 4.39, "barrier_range_over_the_middle_atoms_eV": 0.32, "barrier_definition": "The bulk's HSE06 conduction edge, lined up on the electrostatic potential at the slab's middle atoms, less the slab's r²SCAN+rVV10 Fermi level. The range is the span of those atoms' line-ups. That span is between single sites of a thin, relaxed slab, and isn't the mean's error. In 173 test designs the innermost atoms alone moved the mean by at most about 0.25 eV.", "bulk_HSE06_and_r2SCAN_edges_seconds_on_16_CPUs": 162, "crystals": ["LaInO₃ is indexed in Pnma, with a = 5.934 Å, b = 8.219 Å, c = 5.718 Å, as DFT relaxed it. It started from the Crystallography Open Database's entry 2013696, which PET-MAD relaxed first."], "structure_relaxed_by_PET_MAD": {"cell_angstrom": [[0.0, 5.718, 0.0], [-8.219, 0.0, 0.0], [0.0, 0.0, 29.404]], "elements": ["O", "O", "La", "O", "In", "In", "O", "La", "O", "O", "O", "O", "La", "O", "In", "In", "O", "La", "O", "O", "O", "O", "La", "O", "In", "In", "O", "La", "O", "O", "O", "O", "La", "O", "In", "In", "O", "La", "O", "O", "Pt", "Pt", "Pt", "Pt", "Pt", "Pt", "Pt", "Pt", "Pt", "Pt", "Pt", "Pt", "Pt", "Pt", "Pt", "Pt", "Pt", "Pt", "Pt", "Pt", "Pt", "Pt", "Pt", "Pt"], "positions_angstrom": [[-4.254, 1.949, 5.5], [-8.079, 1.949, 5.5], [-2.056, 2.728, 6.146], [-6.166, 5.07, 6.036], [-8.105, 0.088, 6.436], [-4.227, 0.088, 6.436], [-2.057, 0.398, 6.503], [-6.167, 2.8, 6.546], [-3.632, 4.03, 7.494], [-0.48, 4.03, 7.493], [-4.57, 1.062, 8.282], [-7.757, 1.064, 8.28], [-2.056, 5.594, 8.975], [-6.165, 3.534, 9.017], [-8.184, 2.884, 9.302], [-4.146, 2.883, 9.303], [-2.055, 2.26, 9.425], [-6.165, 0.092, 9.75], [-3.622, 4.599, 10.513], [-0.487, 4.599, 10.513], [-4.578, 1.756, 11.119], [-7.755, 1.758, 11.12], [-2.056, 2.979, 11.973], [-6.167, 5.147, 12.173], [-0.042, 0.02, 12.314], [-4.074, 0.02, 12.315], [-2.058, 0.686, 12.568], [-6.165, 2.77, 12.63], [-3.571, 3.999, 13.525], [-0.545, 4.001, 13.527], [-4.525, 1.234, 14.052], [-7.812, 1.236, 14.052], [-2.058, 5.644, 14.976], [-6.168, 3.439, 14.893], [0.026, 2.878, 15.406], [-4.144, 2.878, 15.405], [-2.06, 2.27, 15.766], [-6.17, 5.755, 15.335], [-3.989, 4.89, 16.153], [-0.133, 4.891, 16.151], [-4.822, 2.022, 17.938], [-2.063, 1.97, 17.885], [-7.526, 2.02, 17.939], [-4.793, 4.895, 18.029], [-2.064, 4.862, 18.235], [-7.553, 4.891, 18.029], [-6.176, 3.459, 19.946], [-3.444, 3.403, 20.01], [-0.689, 3.403, 20.012], [-6.177, 0.556, 19.952], [-3.438, 0.634, 19.998], [-0.696, 0.635, 19.998], [-4.805, 2.009, 21.941], [-2.066, 2.009, 21.941], [-7.545, 2.009, 21.941], [-4.805, 4.868, 21.941], [-2.066, 4.868, 21.941], [-7.545, 4.868, 21.941], [-6.175, 3.438, 23.904], [-3.435, 3.438, 23.904], [-0.696, 3.438, 23.904], [-6.175, 0.58, 23.904], [-3.435, 0.58, 23.904], [-0.696, 0.58, 23.904]]}, "structure_relaxed_by_DFT": {"cell_angstrom": [[0.0, 5.718, 0.0], [-8.219, 0.0, 0.0], [0.0, 0.0, 29.404]], "elements": ["O", "O", "La", "O", "In", "In", "O", "La", "O", "O", "O", "O", "La", "O", "In", "In", "O", "La", "O", "O", "O", "O", "La", "O", "In", "In", "O", "La", "O", "O", "O", "O", "La", "O", "In", "In", "O", "La", "O", "O", "Pt", "Pt", "Pt", "Pt", "Pt", "Pt", "Pt", "Pt", "Pt", "Pt", "Pt", "Pt", "Pt", "Pt", "Pt", "Pt", "Pt", "Pt", "Pt", "Pt", "Pt", "Pt", "Pt", "Pt"], "positions_angstrom": [[-4.254, 1.949, 5.5], [-8.079, 1.949, 5.5], [-2.056, 2.728, 6.146], [-6.166, 5.07, 6.036], [-8.105, 0.088, 6.436], [-4.227, 0.088, 6.436], [-2.057, 0.398, 6.503], [-6.167, 2.8, 6.546], [-3.632, 4.03, 7.494], [-0.48, 4.03, 7.493], [-4.57, 1.062, 8.282], [-7.757, 1.064, 8.28], [-2.056, 5.594, 8.975], [-6.165, 3.534, 9.017], [-8.184, 2.884, 9.302], [-4.146, 2.883, 9.303], [-2.055, 2.26, 9.425], [-6.165, 0.092, 9.75], [-3.622, 4.599, 10.513], [-0.487, 4.599, 10.513], [-4.573, 1.758, 11.127], [-7.757, 1.757, 11.126], [-2.056, 2.978, 11.959], [-6.165, 5.16, 12.194], [-0.044, 0.019, 12.306], [-4.068, 0.02, 12.307], [-2.056, 0.69, 12.57], [-6.166, 2.782, 12.608], [-3.581, 4.002, 13.507], [-0.532, 4.002, 13.505], [-4.524, 1.228, 14.058], [-7.809, 1.228, 14.057], [-2.058, 5.64, 14.945], [-6.167, 3.416, 14.893], [0.02, 2.868, 15.401], [-4.136, 2.868, 15.403], [-2.058, 2.272, 15.707], [-6.167, 5.737, 15.284], [-3.969, 4.883, 16.119], [-0.145, 4.884, 16.113], [-4.822, 2.001, 17.958], [-2.064, 1.965, 17.852], [-7.525, 2.0, 17.958], [-4.801, 4.871, 17.999], [-2.064, 4.857, 18.2], [-7.548, 4.87, 17.998], [-6.174, 3.463, 19.93], [-3.443, 3.396, 19.966], [-0.687, 3.396, 19.966], [-6.174, 0.549, 19.936], [-3.436, 0.626, 19.955], [-0.693, 0.626, 19.956], [-4.805, 2.007, 21.868], [-2.065, 2.007, 21.868], [-7.545, 2.007, 21.868], [-4.805, 4.866, 21.868], [-2.065, 4.866, 21.868], [-7.545, 4.866, 21.868], [-6.175, 3.436, 23.831], [-3.435, 3.436, 23.831], [-0.696, 3.436, 23.831], [-6.175, 0.578, 23.831], [-3.435, 0.578, 23.831], [-0.696, 0.578, 23.831]]}, "run_times": ["search of a film's placings with PET-MAD (64 atoms): 61 s on 16 vCPUs (AMD EPYC).", "r²SCAN+rVV10 relaxation of a slab, 5 runs (24 to 64 atoms): 37 to 463 s each on 16 vCPUs (AMD EPYC, Intel Xeon).", "r²SCAN+rVV10 levels of a slab (64 atoms): 41 s on 16 vCPUs (AMD EPYC)."]}